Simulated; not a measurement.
{"material": "amorphous SiO₂/largely crystalline HfO₂ with an oxide layer of 50% Ga and 50% Sr", "family": "dipole layers between amorphous silica and largely crystalline hafnia", "design": {"dopant": "Sr", "codopant": "Ga", "share": 50}, "added_cations_1e14_per_cm2": {"Ga": 3.63, "Sr": 3.63}, "method": "Learned potentials made this structure. NEP89 quenched the two films, and PET-MAD relaxed them, and then, with every mass set to 25 u, melted the middle of the stack at 5000 K, held it at 3200 K for 4.5 ps, cooled it to 1400 K in 9 ps and then to 100 K, and relaxed it. r²SCAN in our DFT code at 500 eV (PAW, Γ point, dipole correction) then relaxed it for up to 12 steps, towards 0.12 eV/Å. Atoms tagged 0 stayed where the potentials put them, and those tagged 2 moved as one body. The undoped stacks' and crystalline oxides' values were calculated beforehand in our DFT code, with the same PAW files. A threshold shift is the vacuum step of a blank, which is the same stack with a layer of HfO₂, less this stack's.", "check_against_measurements": {"summary": "This method missed its check against measured shifts twice. At first, against the stack with no layer, only three of La, Al, Y, Mg and Sc had the right sign, where four were asked. The blank was brought in after that, and Ti, Ta, Sr and three lanthanides were tried, the last with Y standing in for them in the melt. Differences between layers were then 0.32 V off (root mean square), where 0.25 was allowed and predicting no change gives 0.44. Against the blank, ten of the 11 shifts were too negative, and two of the three measured as positive weren't reproduced. The most negative shift was about twice the largest reported for it, and for the four new elements with negative measured shifts, differences were no better than predicting none. So the check supports a large change's direction, and not its size. Most measured doses are unknown, and two values are inferred from abstracts. The other elements, and the gap, thickness and energy, are unchecked.", "properties": {"threshold shift": {"bar": "missed, with differences between layers 0.32 V off, where 0.25 was allowed and predicting no change gives 0.44, and two of three measured positive shifts not reproduced", "least_change_taken_as_resolved": "0.75 V"}}}, "limits": "There is no silicon channel, gate metal or fixed charge, and the layer was put at the interface by hand. The potentials have no explicit long-range electrostatics. PET-MAD's energies favour large dipoles more than r²SCAN's do, so it probably exaggerates differences between layers. The slab's free faces can set its gap. The melt's height is fixed by an assumed volume for each oxide, which the added thickness mostly repeats.", "zero_of_the_shifts": "The blank only adds HfO₂ to HfO₂, which should shift nothing, yet its vacuum step lies 0.26 ± 0.05 V from that of the stack with no layer, for an unknown cause. So the zero of these shifts is unsure by about that much, and those from the blank were mostly more negative than the measured ones.", "cells": 128, "threshold_shift_V": {"mean": -0.615, "standard_error": 0.08}, "added_thickness_angstrom": {"mean": 2.273, "standard_error": 0.024}, "slab_gap_r2SCAN_plus_HSE06_opening_eV": {"mean": 4.767, "standard_error": 0.042}, "energy_per_cation_from_crystalline_oxide_eV": {"mean": -0.529, "standard_error": 0.029}, "single_cells_shifts_V": [-1.28, -0.23, -1.36, -1.45, -1.42, 0.6, 1.34, -1.45, -1.67, -1.27, -1.23, -1.12, 1.01, -1.44, 0.99, -1.49, -1.75, -2.26, 1.21, -0.99, -2.43, -0.03, -0.65, -1.18, 0.04, -0.44, -1.25, -0.48, -0.8, 0.68, -0.85, -2.21, -0.36, -0.33, 0.52, -1.43, -0.53, -0.89, -0.22, -0.03, -0.84, -0.24, 0.64, -1.28, 0.34, -1.09, 0.28, 1.23, -1.88, 1.4, 0.3, 0.49, -0.87, -0.82, 0.26, -1.52, -1.16, -0.1, -1.19, -2.16, 0.16, -0.79, -0.52, -1.19, -0.77, -1.46, 1.0, 0.51, 0.17, -0.32, -0.19, -1.26, 1.42, -0.38, -0.09, -0.16, -0.19, -0.69, 0.2, -1.25, -1.42, -1.34, -1.01, -1.3, -0.89, -1.0, -1.95, 0.11, -0.76, -0.63, -1.46, -1.24, 0.2, 1.08, 0.07, -1.12, -1.22, -0.05, -1.15, -1.41, -2.07, -1.03, -0.66, -0.57, -1.08, -1.4, -0.37, -0.03, -1.73, -0.75, -0.3, -0.75, -1.24, -0.56, 1.0, -0.44, -0.61, 0.3, -1.0, -0.16, -2.0, 0.29, 1.64, -2.59, -0.56, -1.26, -1.64, -0.53], "report": "Means over 128 cells, each ± its standard error. Learned potentials melted, quenched and relaxed them, and r²SCAN relaxed their middles further.\nThreshold shift from the blank: −0.61 ± 0.08 V. Single cells scatter by 0.90 V, with quartiles of −1.26, −0.75 and −0.03 V.\nThat is a dipole of −0.22 ± 0.03 D for each added cation, counted positive where the hafnia's side is positive.\nFrom the stack with no layer, the shift would be −0.35 ± 0.08 V. The check against measurements didn't settle which zero is better.\nFormal ionic charges on the same atoms, with no electronic screening, would give −0.61 ± 0.27 V from the blank.\nIn 4 of the cells, HSE06 at fixed atoms moves the shift by −0.01 ± 0.01 V. That isn't included.\nNo measured shift was compared for Ga.\nMeasured with Sr alone, in other stacks: the most negative of five caps of unknown dose (Kirsch et al., Applied Physics Letters, 2008), whose shifts were 0.25 to 0.6 V in size (Sivasubramani et al., VLSI Symposium 2007).\nGa: effective coordination number 4.0, with Ga–O bonds of 1.86 Å. Of its oxygens, 39% also bind Si and 56% Hf. Its depths have a standard deviation of 1.8 Å.\nSr: effective coordination number 5.2, with Sr–O bonds of 2.54 Å. Of its oxygens, 50% also bind Si and 54% Hf. Its depths have a standard deviation of 1.8 Å.\nAgainst the stack with no layer, Si–O–Si bridges change by −1.3 ± 0.2 a cell, and oxygens on just one Si by +2.7 ± 0.3. Against the blank, whose HfO₂ itself opens about two bridges, they change by +0.8 ± 0.2 and −1.4 ± 0.4.\nThickness added to the stack with no layer: +2.27 ± 0.02 Å. The melt was held 2.30 Å taller, by an assumed 31.6 Å³ for each added cation with its oxygen, so this thickness mostly repeats an input.\nGap of the whole slab: 4.77 ± 0.04 eV, against 5.09 in the blank. It is r²SCAN's mean of 3.73 eV, plus the 1.03 eV that HSE06 adds in 4 of the cells.\nIn r²SCAN the highest filled state lies 95% on O, with 27% in the two unmelted outer layers. In r²SCAN the lowest empty state lies 54% on O, 25% on Hf, 9% on Ga, 7% on Si, with 36% in the two unmelted outer layers. A state's shares are as our DFT code divides it among the atoms, and another division would give other shares.\nEnergy to take in a cation from Ga₂O₃ (space group 12, relaxed in r²SCAN in VASP) and SrO (space group 225, relaxed in r²SCAN in VASP): −0.53 ± 0.03 eV. It includes what the fast quench leaves in the glass.\nr²SCAN's root mean square force on the melted atoms was 0.21 eV/Å before it relaxed them. The largest force left in a cell has a median of 0.10 eV/Å, and is at most 3.36.", "run_times": ["melt and quench of 2 cells with the learned potential PET-MAD, 64 runs (162 atoms): 2,303 to 5,479 s each on 4 vCPUs (AMD EPYC, Intel Xeon).", "r²SCAN relaxation in our DFT code, 128 runs (162 atoms): 106 to 926 s each on 16 vCPUs (AMD EPYC, Intel Xeon).", "HSE06 single point in our DFT code, 4 runs (162 atoms): 407 to 569 s each on 16 vCPUs (AMD EPYC)."]}